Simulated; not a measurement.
{"formula": "MgCd2Cl6", "space_group": "C2/m", "property": "effective masses", "method": {"name": "r²SCAN+rVV10 without spin–orbit coupling or phonons, as the bare bands' conductivity masses, averaged over each edge's carriers at 300 K", "program": "The DFT code and BoltzTraP2 26.3.1", "known_error": "In our tests against HSE06 with spin–orbit coupling, r²SCAN's mean masses were 8% off for the electrons of 12 semiconductors and 13% off for the holes of nine, which were mostly too light."}, "notes": ["A carrier's mass is the harmonic mean over directions.", "The distance to the next band is the least at one k-point, among the states within 0.1 eV of the edge.", "Coordinates of k are in the reciprocal axes of the conventional cell.", "The remaining notes are on the crystal's structure and ground state.", "The gap of a halide in r²SCAN+rVV10 is typically 25 to 35% too narrow, by our tests."], "values": {"electron_mass_mₑ": 0.44, "electron_masses_by_direction_mₑ": {"at 23° from the normal to the ab plane": 0.4, "along b": 0.41, "at 23° from a": 0.53}, "electron_mass_within_layers_mₑ": 0.41, "electron_density_of_states_mass_mₑ": 0.43, "effective_density_of_conduction_states_at_300_K_per_cm3": 7.1e+18, "conduction_bottom_at": "Γ", "distance_to_the_next_conduction_band_eV": 1.02, "hole_mass_mₑ": 2.1, "hole_masses_by_direction_mₑ": {"at 15° from a": 1.4, "at 15° from the normal to the ab plane": 2.9, "along b": 3.1}, "hole_mass_within_layers_mₑ": 2.6, "hole_density_of_states_mass_mₑ": 7.1, "effective_density_of_valence_states_at_300_K_per_cm3": 4.7e+20, "valence_top_at": "near k = (1.1, 0.17, −0.38)", "distance_to_the_next_valence_band_eV": 0.0}, "structure": {"cell": {"a": 15.939, "b": 3.756, "c": 7.306, "beta": 100.19}, "sites": [["Mg", "2a", 0, 0, 0], ["Cd", "4i", 0.3349, 0, 0.6691], ["Cl", "4i", 0.1598, 0, 0.0777], ["Cl", "4i", 0.1669, 0, 0.5822], ["Cl", "4i", 0.502, 0, 0.7679]], "relaxed_in": "r²SCAN+rVV10", "starting_structure": "a calculated one from the Alexandria database"}, "ground_state": {"method": "r²SCAN+rVV10", "program": "dft", "energy_above_hull_meV_per_atom": 7, "magnetic_order": "none"}, "run_times": {"this_property": ["r²SCAN+rVV10 single point with band energies, 5 runs (9 atoms, 48 k-points): from 9 s (bands at 80 k-points) to 24 s (bands at 320 k-points) on 16 vCPUs (AMD EPYC), summing to 76 s.", "r²SCAN+rVV10 single point with band energies (9 atoms, 48 k-points, bands at 1 k-point): 12 s on 4 vCPUs (AMD EPYC).", "BoltzTraP2, band interpolation and Boltzmann transport (9 atoms, 6 bands, 594 irreducible k-points): 9 s on 4 vCPUs (AMD EPYC).", "Together these used 22 vCPU-minutes."]}}